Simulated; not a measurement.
{"formula": "KNaC2", "space_group": "Pnma", "property": "refractive index and optical absorption", "method": {"name": "r²SCAN by independent particles, moved to HSE06's gap, without excitons, local fields, phonons or spin–orbit coupling", "program": "dft", "known_error": "In our tests on 54 crystals with direct gaps over 1.2 eV, it missed the refractive index measured below the gap by 3% on average, while Abbe numbers were about a quarter too high, and absorption near the edge was often only half the measured."}, "notes": ["Local fields, which are strong in a molecule or a molecular ion, would lower the index most along its bonds, and can halve the birefringence.", "Coordinates of k are in the reciprocal axes of the conventional cell.", "The remaining notes are on the crystal's structure and ground state.", "The gap in r²SCAN is typically 20 to 30% too narrow, by our tests."], "values": {"refractive_index_at_long_wavelengths": 1.67, "electronic_permittivity": 2.79, "refractive_index_at_589_nm": 1.7, "refractive_index_at_589_nm_by_polarisation": {"along a": 1.62, "along b": 1.86, "along c": 1.62}, "birefringence_at_long_wavelengths": 0.217, "birefringence_at_589_nm": 0.239, "abbe_number": 31, "onset_of_direct_absorption_at_1_per_μm_eV": 5.6, "onset_above_band_gap_eV": 0.13, "onset_of_direct_absorption_at_10_per_μm_eV": 6.06, "direct_absorption_at_589_nm_per_μm": 0, "efficiency_of_an_ideal_solar_cell_0.5_μm_thick_by_direct_absorption_percent": 0.0}, "structure": {"cell": {"a": 7.358, "b": 5.472, "c": 7.597}, "sites": [["K", "4c", 0.0033, 0.25, 0.1918], ["Na", "4c", 0.1406, 0.25, 0.5987], ["C", "8d", 0.2155, 0.6352, 0.4112]], "relaxed_in": "r²SCAN", "starting_structure": "a calculated one from the Materials Cloud three-dimensional crystals database, as copied in the data set Massive Atomic Diversity"}, "ground_state": {"method": "r²SCAN", "program": "dft", "energy_above_hull_meV_per_atom": 133, "magnetic_order": "none"}, "notes_on_the_results": {"notes": ["Every transition is moved up by 0.97 eV, which makes the least direct gap 5.55 eV, as in HSE06. The band gap in HSE06 is 5.47 eV, and without phonons nothing is absorbed between the two.", "The transition across r²SCAN's least direct gap, at a point near k = (0, 0.43, 0.18), is weak: its Kane energy 2|p|²/m is 0.05 eV, as a mean over polarisations (0.15 along a, 0.00 along b and 0.00 along c). The first transition at that point whose mean Kane energy is 1 eV or more lies 0.87 eV higher.", "Some polarisation reaches 1 per μm at 5.56 eV, and at 5.68 eV all of them do, a spread of 0.12 eV. By axis, it is first reached at 5.56 eV along a, 5.68 eV along b and 5.59 eV along c.", "Up to 13 eV, the mean ε₂, smoothed by 0.1 eV, has peaks of 5.2 at 6.8 eV and 4.5 at 9.1 eV.", "The onsets share the error of HSE06's gap. In our tests on crystals other than halides to which it gave 4 to 6 eV, HSE06 missed 14 measured band gaps by 0.4 eV on average, nearly always too narrow, and 28 edges of absorption by as much, either way."]}, "run_times": {"this_property": ["HSE06 single point with band energies (16 atoms, 16 k-points, bands at 3 k-points): 16 s on 16 vCPUs (AMD EPYC).", "r²SCAN single point with independent-particle optics (16 atoms, 54 k-points, 112 bands, k·p interpolation between the k-points): 41 s on 4 vCPUs (AMD EPYC).", "r²SCAN single point with independent-particle optics (16 atoms, 54 k-points, 1 k-point for the optics, 36 empty bands): 14 s on 4 vCPUs (AMD EPYC).", "Together these used 7.9 vCPU-minutes."]}}